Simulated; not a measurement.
{"formula": "Mg2TiIr5B2", "space_group": "P4/mbm", "property": "surface energy and work function", "of": {"face": "(2 1 0)", "terminations": ["Mg, with TiIr3 at 0.13 Å beneath it as cut", "Mg, with Ir2B2 at 0.80 Å beneath it as cut"]}, "method": {"name": "r²SCAN on a slab", "program": "dft", "known_error": "In our r²SCAN tests, work functions were 0.2 eV too low on average and up to 0.7 (37 faces of 16 crystals), and five elements' mean surface energies within 21% of measurement; compounds' are untested."}, "notes": ["The surface stress is rough: in our test on one face of a metal, it went from 0.8 to 1.9 N/m with the mesh and the thickness.", "The cut breaks 25.7 Mg–Ir (2.79 to 2.95 Å), 12.8 Ir–Ir (2.77 to 3.05 Å), 9.6 Ti–Ir (2.61 Å), 8.0 Mg–B (2.66 to 2.89 Å) and 6.4 Ir–B (2.17 to 2.22 Å) bonds per nm², for the two new faces together.", "The slab's two sides differ, so its energy and stress are their means, and any pair of numbers is in the order of the terminations.", "The slab is bare and stoichiometric. A learned potential (PET-OMat) chose its cut and starting positions, from which r²SCAN relaxed it, with its middle held. A reconstruction may have been missed, and no other thickness was tried.", "The values leave out spin–orbit coupling."], "caution": "Some of these results are doubtful; see the notes after them.", "values": {"mean_surface_energy_J_per_m2": 2.42, "work_function_eV": [3.9, 4.23], "mean_tensile_surface_stress_averaged_over_directions_N_per_m": 1.4, "outer_atoms_move_out_from_slab_middle_A": [{"Mg": -0.11}, {"Mg": -0.1}]}, "structure": {"cell": {"a": 9.458, "c": 2.947}, "sites": [["Mg", "4g", 0.1771, 0.6771, 0], ["Ti", "2a", 0, 0, 0], ["Ir", "2c", 0, 0.5, 0.5], ["Ir", "8j", 0.071, 0.2164, 0.5], ["B", "4g", 0.3763, 0.8763, 0]], "relaxed_in": "r²SCAN", "starting_structure": "a calculated one from the Materials Project", "slab": {"atoms": 60, "thickness_A": 12.7, "surface_cell": {"a": 2.95, "b": 21.15, "gamma": 90.0}}}, "ground_state": {"method": "r²SCAN", "program": "dft", "energy_above_hull_meV_per_atom": 8, "magnetic_order": "none"}, "notes_on_the_results": {"notes": ["The final run leaves forces of up to 0.23 eV/Å, so the slab isn't fully relaxed.", "Another cut of this face gives 2.35 J/m², as the mean of its two sides."]}, "run_times": {"this_property": ["The learned potential PET-OMat, first guess at the structure, which DFT may not use (20 atoms): 10 s on 4 vCPUs (AMD EPYC).", "The learned potential PET-OMat, screening and relaxations of candidate slabs, 3 runs (at most 112 atoms): from 45 s (1 face) to 1.9 min (9 faces) on 16 vCPUs, summing to 4.1 min.", "r²SCAN relaxation in a fixed cell, 5 runs (cell with vacuum): from 43 s (40 atoms, 39 k-points, 6 steps) to 3.6 min (60 atoms, 26 k-points, 8 steps) on 16 vCPUs (AMD EPYC), summing to 9.9 min.", "r²SCAN single point, 9 runs: from 27 s (20 atoms, 950 k-points) to 5.1 min (80 atoms, 50 k-points, cell with vacuum) on 16 vCPUs, summing to 15 min.", "Together these used 7.7 vCPU-hours.", "These runs were for 5 cuts of its faces together."]}}